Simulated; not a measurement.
{"formula": "MgPd5As2", "space_group": "C2/m", "property": "Bader charges", "method": {"name": "r²SCAN, with Bader's analysis of the density", "program": "our DFT code", "known_error": "In our tests on over 100 crystals, our DFT code's and VASP's mean charges of an element differed by 0.01 e in the median, and by about 0.3 e at most, in perchlorates, where our DFT code's match a calculation with all the electrons."}, "notes": ["Sites are numbered by element in the order of the structure's list, and are given only where an element's atoms differ by 0.05 e or more.", "A Bader charge is not an oxidation state: in a salt it's usually smaller, and in an alloy it also counts how the atoms share the space.", "Our own script averages the atoms' charges, and gives any maximum of the density on a bond between two like atoms of a non-metal or metalloid to those atoms.", "Electrons between the atoms, as in an electride, count as an atom's unless the density has a maximum there."], "structure": {"cell": {"a": 8.732, "b": 4.32, "c": 7.113, "beta": 110.17}, "sites": [["Mg", "2a", 0, 0, 0], ["Pd", "2c", 0, 0, 0.5], ["Pd", "4i", 0.2634, 0, 0.3452], ["Pd", "4i", 0.3161, 0, 0.9409], ["As", "4i", 0.4635, 0, 0.7032]], "relaxed_in": "r²SCAN", "starting_structure": "a calculated one from the Alexandria database"}, "values": {"mean_charges_e": {"Mg": 1.62, "Pd": -0.3, "As": -0.05}, "charges_of_unlike_sites_e": {"Pd1": -0.09, "Pd2": -0.2, "Pd3": -0.52}, "mean_basin_volumes_Å3": {"Mg": 5.5, "Pd": 17.5, "As": 16.5}}, "ground_state": {"method": "r²SCAN", "program": "our DFT code", "energy_above_hull_meV_per_atom": 102, "magnetic_order": "none"}, "run_times": {"this_property": ["Our DFT code, r²SCAN single point with Bader charges (8 atoms, 720 k-points): 15 s on 16 vCPUs (Intel Xeon)."]}}